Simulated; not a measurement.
{"formula": "Bi3SiO7", "space_group": "P6_3", "property": "plasma frequency and Fermi velocity", "method": {"name": "r²SCAN", "program": "The DFT code and BoltzTraP2 26.3.1", "known_error": "In our tests on 28 metals, its plasma frequencies missed the measured ones by 13% in the median and were mostly too high, most of all in the magnets Fe and FeSn, at 1.7 and 2.6 times the measured."}, "notes": ["BoltzTraP2 interpolated the bands from 1548 irreducible k-points. The sums over the Fermi surface are at 300 K, without spin–orbit coupling. The plasma frequency is Drude's, unscreened. All electrons are taken to have one mean free path λ, which isn't calculated. Correlations that make electrons heavier are left out.", "These are the figures of the magnetic order that is given, and can change much with that order.", "The remaining notes are on the crystal's structure and ground state.", "Without a U, r²SCAN can turn an insulating oxide or halide with moments into a metal.", "r²SCAN can give a metal moments that are too large, or that the real one lacks, and can choose the wrong order."], "caution": "The crystal's structure or ground state is in some doubt; see the notes after the results.", "values": {"plasma_frequency_eV": 0.67, "rms_fermi_velocity_1e5_m_per_s": 1.12, "resistivity_times_mean_free_path_1e-16_ohm_m2": 136, "lowest_plasma_frequency_eV": 0.44, "highest_plasma_frequency_eV": 0.76, "resistivity_times_mean_free_path_along_best_axis_1e-16_ohm_m2": 115, "resistivity_times_mean_free_path_along_worst_axis_1e-16_ohm_m2": 216, "spin_polarisation_of_current_percent": -95}, "structure": {"cell": {"a": 8.126, "c": 5.351}, "sites": [["Bi", "6c", 0.0973, 0.3429, 0], ["Si", "2b", "1/3", "2/3", 0.5251], ["O", "2b", "1/3", "2/3", 0.2198], ["O", "6c", 0.0841, 0.2425, 0.3739], ["O", "6c", 0.1205, 0.5891, 0.6467]], "relaxed_in": "r²SCAN", "starting_structure": "a calculated one from the Materials Project"}, "ground_state": {"method": "r²SCAN", "program": "dft", "energy_above_hull_meV_per_atom": 105, "magnetic_order": "ferromagnetic", "kind_of_order_is_decided_in_this_method": false}, "notes_on_the_results": {"notes": ["The plasma frequency is 0.76 eV in the ab plane and 0.44 along c, with a root mean square of 0.67.", "The resistivity times λ is 115 × 10⁻¹⁶ Ω m² in the ab plane and 216 along c, with a harmonic mean of 136.", "The mean plasma frequency is 0.10 eV for the majority spin and 0.66 eV for the minority spin, which add in squares. In these sums the two spins have 0.01 and 0.18 states per eV and atom, with root-mean-square velocities of 0.66 and 1.15 × 10⁵ m/s. With one relaxation time, the current's spin polarisation is 95%, in favour of the minority spin.", "The remaining notes are on the crystal's structure and ground state.", "The magnetic order is undecided, since a rougher run with opposed spins, which are slight within the atomic spheres, ended near or below parallel spins and wasn't followed up.", "The ground state's Fermi level lies about 0.3 eV below a gap of about 3.4 eV, with 2 holes between them for every 22 atoms.", "By the formula's charges, its Bi has a partly filled s shell, so in the real crystal those ions may split into two valences, and have no moments. In our tests the lowest forms of BaBiO₃, SrBiO₃ and BiO₂ had two Bi sites and no moments."]}, "run_times": {"this_property": ["r²SCAN single point with band energies, 11 runs (22 atoms, 324 k-points, spin-polarised): from 36 s (bands at 40 k-points) to 2.1 min (bands at 320 k-points) on 16 vCPUs (AMD EPYC), summing to 17 min.", "BoltzTraP2, band interpolation and Boltzmann transport, 5 runs (22 atoms, 8 bands): from 3 s (40 irreducible k-points) to 15 s (1,548 irreducible k-points) on 4 vCPUs (Intel Xeon), summing to 29 s.", "Together these used 4.5 vCPU-hours."]}}